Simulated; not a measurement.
{"formula": "Nb6Mo3Rh", "space_group": "P2_1/m", "property": "plasma frequency and Fermi velocity", "method": {"name": "r²SCAN", "program": "The DFT code and BoltzTraP2 26.3.1", "known_error": "In our tests on 28 metals, its plasma frequencies missed the measured ones by 13% in the median and were mostly too high, most of all in the magnets Fe and FeSn, at 1.7 and 2.6 times the measured."}, "notes": ["BoltzTraP2 interpolated the bands from 9389 irreducible k-points. The sums over the Fermi surface are at 300 K, without spin–orbit coupling. The plasma frequency is Drude's, unscreened. All electrons are taken to have one mean free path λ, which isn't calculated. Correlations that make electrons heavier are left out."], "structure": {"cell": {"a": 7.893, "b": 4.57, "c": 9.663, "beta": 105.82}, "sites": [["Nb", "2e", 0.0457, 0.25, 0.3981], ["Nb", "2e", 0.2489, 0.25, 0.9966], ["Nb", "2e", 0.3511, 0.25, 0.2951], ["Nb", "2e", 0.4458, 0.25, 0.5995], ["Nb", "2e", 0.6537, 0.25, 0.1991], ["Nb", "2e", 0.857, 0.25, 0.8037], ["Mo", "2e", 0.1537, 0.25, 0.7023], ["Mo", "2e", 0.7481, 0.25, 0.5013], ["Mo", "2e", 0.9475, 0.25, 0.0994], ["Rh", "2e", 0.5503, 0.25, 0.9011]], "relaxed_in": "r²SCAN", "starting_structure": "a calculated one from the Alexandria database"}, "values": {"plasma_frequency_eV": 4.34, "rms_fermi_velocity_1e5_m_per_s": 4.42, "resistivity_times_mean_free_path_1e-16_ohm_m2": 12.5, "lowest_plasma_frequency_eV": 4.15, "highest_plasma_frequency_eV": 4.54, "resistivity_times_mean_free_path_along_best_axis_1e-16_ohm_m2": 11.7, "resistivity_times_mean_free_path_along_worst_axis_1e-16_ohm_m2": 13.8}, "ground_state": {"method": "r²SCAN", "program": "dft", "energy_above_hull_meV_per_atom": 21, "magnetic_order": "none"}, "notes_on_the_results": {"notes": ["The plasma frequency is 4.54 eV along a, 4.32 along b and 4.15 normal to the ab plane, with a root mean square of 4.34. On their own k-mesh, these sums have 0.62 states per eV and atom at the Fermi level.", "The resistivity times λ is 11.7 × 10⁻¹⁶ Ω m² at 4° from a, 12.4 along b and 13.8 at 4° from the normal to the ab plane, with a harmonic mean of 12.5."]}, "run_times": {"this_property": ["r²SCAN single point with band energies, 29 runs (20 atoms, 140 k-points): from 25 s (bands at 64 k-points) to 2.2 min (bands at 671 k-points) on 16 vCPUs, summing to 34 min.", "BoltzTraP2, band interpolation and Boltzmann transport, 4 runs (20 atoms): from 3 s (14 bands, 64 irreducible k-points) to 9 s (14 bands, 1,273 irreducible k-points) on 4 vCPUs (Intel Xeon), summing to 19 s.", "BoltzTraP2, band interpolation and Boltzmann transport, 2 runs (20 atoms, 14 bands): 33 s (3,321 irreducible k-points) and 4.9 min (9,389 irreducible k-points) on 32 vCPUs.", "Together these used 12 vCPU-hours."]}}